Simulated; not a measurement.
{"formula": "FeSbO2F2", "space_group": "C2/c", "property": "band gap and magnetic moments under pressure", "method": {"name": "r²SCAN+U (U = 2.5 eV on Fe), from cells of slightly less and more volume with the shape and atoms relaxed, at 0 K", "program": "dft", "known_error": "In our tests of r²SCAN on nine mostly stiff crystals without moments, the gap's dE/d ln V was on average 1.0 eV from the measured one and its dE/dP 7 meV per GPa, though a soft crystal's error per GPa can be many times that, and those tests say nothing of a magnet's slopes."}, "notes": ["The slopes leave out spin–orbit coupling, which can change them.", "The remaining notes are on the crystal's structure and ground state.", "In our tests on oxides, the gap in r²SCAN with a U missed measured ones by 0.5 eV on average, and was about as often too wide as too narrow.", "r²SCAN+U can choose the wrong magnetic order, or give one to a crystal that really has none."], "structure": {"cell": {"a": 11.918, "b": 4.987, "c": 5.514, "beta": 103.85}, "sites": [["Fe", "4c", 0.25, 0.25, 0], ["Sb", "4e", 0, 0.1835, 0.25], ["O", "8f", 0.0979, 0.0886, 0.9706], ["F", "8f", 0.1975, 0.4507, 0.6809]], "relaxed_in": "r²SCAN+U (U = 2.5 eV on Fe)", "starting_structure": "a measured one from the Crystallography Open Database"}, "values": {"gap_slope_with_pressure_meV_per_GPa": 16.3, "gap_slope_with_log_volume_eV": -1.06, "least_direct_gap_slope_with_log_volume_eV": -1.29, "log_moment_slope_with_log_volume": 0.0, "hydrostatic_bulk_modulus_GPa": 64.9}, "ground_state": {"method": "r²SCAN+U", "program": "dft", "energy_above_hull_meV_per_atom": 0, "band_gap_eV": 1.59, "band_gap_with_spin_orbit_eV": 1.58, "magnetic_order": "antiferromagnetic"}, "notes_on_the_results": {"notes": ["With 2% less and more volume (steps of 0.02 in ln V), and the shape and atoms relaxed, in the same magnetic order, the pressure changes by +1.36 and −1.24 GPa, which is a bulk modulus of 64.9 GPa. Each 1% of volume changes a by 0.16%, b by 0.40% and c by 0.36%, and the angles too.", "The r²SCAN+U gap changes by +19 meV when squeezed and by −23 meV when stretched, so dE/d ln V is −1.06 eV and dE/dP is 16.3 meV per GPa.", "The least direct gap changes by +24 meV when squeezed and by −28 meV when stretched, so its dE/d ln V is −1.29 eV and its dE/dP is 19.9 meV per GPa.", "The integral of the spin density's size, which is 0.79 μB per atom, changes by 0.00% when squeezed and by 0.00% when stretched, so d ln m/d ln V is 0.00."]}, "run_times": {"this_property": ["r²SCAN+U relaxation in a fixed cell, 7 runs (24 atoms, 140 k-points, spin-polarised): from 29 s (2 steps) to 40 s (5 steps) on 16 vCPUs, summing to 4.1 min.", "r²SCAN+U single point with band energies, 3 runs (24 atoms, 140 k-points, bands at 44 k-points, spin-polarised): 21 to 30 s each on 16 vCPUs (AMD EPYC), summing to 75 s.", "Together these used 86 vCPU-minutes."]}}